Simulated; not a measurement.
{"series": "Ions by the loss of X from RhF2X, in the gas", "what_changes": "the ligand X", "about": "These values are gathered from the members' own records, and the series may have further members that aren't given here. A pair of members is compared in the methods that have both. The methods disagree on it if two put it in opposite orders, each by more than any stated margin, and it's otherwise too close to tell if one is within that margin. Signs are counted likewise. A percentage is null where the mean size is within the margin. Agreement between methods doesn't show that they're right.", "quantities": [{"quantity": "the threshold at 0 K of dissociative attachment, with the electron on what is lost, in eV", "methods_and_checks": ["A threshold is the least energy that an electron has to bring for the parts at rest, with no barrier or resonance calculated, and a negative one means that the step gives out energy. Single points in PySCF, in a triple-zeta basis with diffuse functions (quadruple zeta for CCSD(T)), on ωB97X-D3(BJ) structures, with a shared spin–orbit shift and, unless the value is vertical, zero-point energy. A member may never have been made. Each ion has the lowest form that any start reached. Other isomers weren't searched for, and may lie lower. Thresholds of attachment aren't checked against measurements."], "members": [{"member": "e⁻ + RhHF2 → RhF2 + H⁻ (X = H)", "ωB97M-V": 1.23, "PBE0-D3(BJ)": 1.44, "r²SCAN-D4": 1.72, "B2GP-PLYP-D3(BJ)": 1.47, "CCSD(T)": 1.39}, {"member": "e⁻ + RhMeF2 → RhF2 + CH3⁻ (X = Me)", "ωB97M-V": 1.67, "PBE0-D3(BJ)": 1.9, "r²SCAN-D4": 2.22, "B2GP-PLYP-D3(BJ)": 1.85, "CCSD(T)": 1.85}, {"member": "e⁻ + RhF3 → RhF2 + F⁻ (X = F)", "ωB97M-V": -0.94, "PBE0-D3(BJ)": -0.7, "r²SCAN-D4": -0.19, "B2GP-PLYP-D3(BJ)": -0.89, "CCSD(T)": -0.83}, {"member": "e⁻ + RhF2Cl → RhF2 + Cl⁻ (X = Cl)", "ωB97M-V": -1.74, "PBE0-D3(BJ)": -1.43, "r²SCAN-D4": -1.01, "B2GP-PLYP-D3(BJ)": -1.53, "CCSD(T)": -1.54}, {"member": "e⁻ + RhF2(NH2) → RhF2 + NH2⁻ (X = NH2, amido)", "note": "The methods disagree on the spin of RhF2(NH2): the singlet is lower in B2GP-PLYP-D3(BJ), by up to 0.12 eV. The relaxed RhF2(NH2) is taken as the triplet in every method.", "ωB97M-V": 1.12, "PBE0-D3(BJ)": 1.34, "r²SCAN-D4": 1.66, "B2GP-PLYP-D3(BJ)": 1.2, "CCSD(T)": 1.17}, {"member": "e⁻ + RhF2(OH) → RhF2 + OH⁻ (X = OH, hydroxo)", "ωB97M-V": 0.11, "PBE0-D3(BJ)": 0.41, "r²SCAN-D4": 0.88, "B2GP-PLYP-D3(BJ)": 0.27, "CCSD(T)": 0.27}], "agreement": {"margin": 0.05, "all methods": {"on_each_member's_sign": {"agree": 6, "disagree": 0}, "on_each_pair's_order": {"agree": 15, "disagree": 0}}, "PBE0-D3(BJ) against ωB97M-V": {"on_each_member's_sign": {"agree": 6, "disagree": 0}, "on_each_pair's_order": {"agree": 15, "disagree": 0}, "mean_difference": 0.252, "mean_absolute_difference_as_percent_of_the_mean_size": 22.2, "mean_absolute_difference_in_changes_between_members_as_percent_of_their_mean_size": 3.1}, "r²SCAN-D4 against ωB97M-V": {"on_each_member's_sign": {"agree": 6, "disagree": 0}, "on_each_pair's_order": {"agree": 15, "disagree": 0}, "mean_difference": 0.638, "mean_absolute_difference_as_percent_of_the_mean_size": 56.2, "mean_absolute_difference_in_changes_between_members_as_percent_of_their_mean_size": 9.0}, "B2GP-PLYP-D3(BJ) against ωB97M-V": {"on_each_member's_sign": {"agree": 6, "disagree": 0}, "on_each_pair's_order": {"agree": 15, "disagree": 0}, "mean_difference": 0.153, "mean_absolute_difference_as_percent_of_the_mean_size": 13.5, "mean_absolute_difference_in_changes_between_members_as_percent_of_their_mean_size": 5.5}, "CCSD(T) against ωB97M-V": {"on_each_member's_sign": {"agree": 6, "disagree": 0}, "on_each_pair's_order": {"agree": 15, "disagree": 0}, "mean_difference": 0.143, "mean_absolute_difference_as_percent_of_the_mean_size": 12.6, "mean_absolute_difference_in_changes_between_members_as_percent_of_their_mean_size": 3.9}}}, {"quantity": "the threshold at 0 K of dissociative ionisation, in eV", "methods_and_checks": ["A threshold is the least energy that an electron has to bring for the parts at rest, with no barrier or resonance calculated, and a negative one means that the step gives out energy. Single points in PySCF, in a triple-zeta basis with diffuse functions (quadruple zeta for CCSD(T)), on ωB97X-D3(BJ) structures, with a shared spin–orbit shift and, unless the value is vertical, zero-point energy. A member may never have been made. Each ion has the lowest form that any start reached. Other isomers weren't searched for, and may lie lower. The check that follows covers only the members that are marked as within it. On 16 measured thresholds of dissociative ionisation (of halomethanes, three hydrides and three carbonyls), ωB97M-V is off by a mean of 0.25 eV (2.1%), which passes the limit of 3% that was set beforehand, as do its trends."], "members": [{"member": "e⁻ + RhHF2 → RhF2⁺ + H + 2 e⁻ (X = H)", "ωB97M-V": 12.77, "PBE0-D3(BJ)": 12.71, "r²SCAN-D4": 12.9, "B2GP-PLYP-D3(BJ)": 12.74, "CCSD(T)": 12.93}, {"member": "e⁻ + RhMeF2 → RhF2⁺ + CH3 + 2 e⁻ (X = Me)", "ωB97M-V": 12.51, "PBE0-D3(BJ)": 12.51, "r²SCAN-D4": 12.58, "B2GP-PLYP-D3(BJ)": 12.57, "CCSD(T)": 12.72}, {"member": "e⁻ + RhF3 → RhF2⁺ + F + 2 e⁻ (X = F)", "ωB97M-V": 13.18, "PBE0-D3(BJ)": 13.21, "r²SCAN-D4": 13.59, "B2GP-PLYP-D3(BJ)": 13.23, "CCSD(T)": 13.34}, {"member": "e⁻ + RhF2Cl → RhF2⁺ + Cl + 2 e⁻ (X = Cl)", "ωB97M-V": 12.63, "PBE0-D3(BJ)": 12.78, "r²SCAN-D4": 13.06, "B2GP-PLYP-D3(BJ)": 12.74, "CCSD(T)": 12.8}, {"member": "e⁻ + RhF2(NH2) → RhF2⁺ + NH2 + 2 e⁻ (X = NH2, amido)", "note": "The methods disagree on the spin of RhF2(NH2): the singlet is lower in B2GP-PLYP-D3(BJ), by up to 0.12 eV. The relaxed RhF2(NH2) is taken as the triplet in every method.", "ωB97M-V": 12.57, "PBE0-D3(BJ)": 12.57, "r²SCAN-D4": 12.69, "B2GP-PLYP-D3(BJ)": 12.61, "CCSD(T)": 12.72}, {"member": "e⁻ + RhF2(OH) → RhF2⁺ + OH + 2 e⁻ (X = OH, hydroxo)", "ωB97M-V": 12.6, "PBE0-D3(BJ)": 12.67, "r²SCAN-D4": 12.99, "B2GP-PLYP-D3(BJ)": 12.77, "CCSD(T)": 12.87}], "agreement": {"margin": 0.05, "all methods": {"on_each_member's_sign": {"agree": 6, "disagree": 0}, "on_each_pair's_order": {"agree": 10, "disagree": 3, "too_close_to_tell": 2}}, "PBE0-D3(BJ) against ωB97M-V": {"on_each_member's_sign": {"agree": 6, "disagree": 0}, "on_each_pair's_order": {"agree": 11, "disagree": 1, "too_close_to_tell": 3}, "mean_difference": 0.0317, "mean_absolute_difference_as_percent_of_the_mean_size": 0.4, "mean_absolute_difference_in_changes_between_members_as_percent_of_their_mean_size": 32.4}, "r²SCAN-D4 against ωB97M-V": {"on_each_member's_sign": {"agree": 6, "disagree": 0}, "on_each_pair's_order": {"agree": 11, "disagree": 2, "too_close_to_tell": 2}, "mean_difference": 0.258, "mean_absolute_difference_as_percent_of_the_mean_size": 2.0, "mean_absolute_difference_in_changes_between_members_as_percent_of_their_mean_size": 73.6}, "B2GP-PLYP-D3(BJ) against ωB97M-V": {"on_each_member's_sign": {"agree": 6, "disagree": 0}, "on_each_pair's_order": {"agree": 10, "disagree": 0, "too_close_to_tell": 5}, "mean_difference": 0.0667, "mean_absolute_difference_as_percent_of_the_mean_size": 0.6, "mean_absolute_difference_in_changes_between_members_as_percent_of_their_mean_size": 30.7}, "CCSD(T) against ωB97M-V": {"on_each_member's_sign": {"agree": 6, "disagree": 0}, "on_each_pair's_order": {"agree": 12, "disagree": 0, "too_close_to_tell": 3}, "mean_difference": 0.187, "mean_absolute_difference_as_percent_of_the_mean_size": 1.5, "mean_absolute_difference_in_changes_between_members_as_percent_of_their_mean_size": 19.1}}}, {"quantity": "the threshold at 0 K of dissociative attachment, with the electron on what remains, in eV", "methods_and_checks": ["A threshold is the least energy that an electron has to bring for the parts at rest, with no barrier or resonance calculated, and a negative one means that the step gives out energy. Single points in PySCF, in a triple-zeta basis with diffuse functions (quadruple zeta for CCSD(T)), on ωB97X-D3(BJ) structures, with a shared spin–orbit shift and, unless the value is vertical, zero-point energy. A member may never have been made. Each ion has the lowest form that any start reached. Other isomers weren't searched for, and may lie lower. Thresholds of attachment aren't checked against measurements."], "members": [{"member": "e⁻ + RhHF2 → RhF2⁻ + H (X = H)", "ωB97M-V": -0.52, "PBE0-D3(BJ)": -0.4, "r²SCAN-D4": -0.15, "B2GP-PLYP-D3(BJ)": -0.66, "CCSD(T)": -0.55}, {"member": "e⁻ + RhMeF2 → RhF2⁻ + CH3 (X = Me)", "ωB97M-V": -0.78, "PBE0-D3(BJ)": -0.6, "r²SCAN-D4": -0.47, "B2GP-PLYP-D3(BJ)": -0.84, "CCSD(T)": -0.76}, {"member": "e⁻ + RhF3 → RhF2⁻ + F (X = F)", "ωB97M-V": -0.11, "PBE0-D3(BJ)": 0.1, "r²SCAN-D4": 0.54, "B2GP-PLYP-D3(BJ)": -0.17, "CCSD(T)": -0.15}, {"member": "e⁻ + RhF2Cl → RhF2⁻ + Cl (X = Cl)", "ωB97M-V": -0.66, "PBE0-D3(BJ)": -0.33, "r²SCAN-D4": 0.0, "B2GP-PLYP-D3(BJ)": -0.66, "CCSD(T)": -0.69}, {"member": "e⁻ + RhF2(NH2) → RhF2⁻ + NH2 (X = NH2, amido)", "note": "The methods disagree on the spin of RhF2(NH2): the singlet is lower in B2GP-PLYP-D3(BJ), by up to 0.12 eV. The relaxed RhF2(NH2) is taken as the triplet in every method.", "ωB97M-V": -0.72, "PBE0-D3(BJ)": -0.54, "r²SCAN-D4": -0.36, "B2GP-PLYP-D3(BJ)": -0.79, "CCSD(T)": -0.77}, {"member": "e⁻ + RhF2(OH) → RhF2⁻ + OH (X = OH, hydroxo)", "ωB97M-V": -0.69, "PBE0-D3(BJ)": -0.44, "r²SCAN-D4": -0.07, "B2GP-PLYP-D3(BJ)": -0.63, "CCSD(T)": -0.62}], "agreement": {"margin": 0.05, "all methods": {"on_each_member's_sign": {"agree": 4, "disagree": 1, "too_close_to_tell": 1}, "on_each_pair's_order": {"agree": 10, "disagree": 3, "too_close_to_tell": 2}}, "PBE0-D3(BJ) against ωB97M-V": {"on_each_member's_sign": {"agree": 5, "disagree": 1}, "on_each_pair's_order": {"agree": 11, "disagree": 1, "too_close_to_tell": 3}, "mean_difference": 0.212, "mean_absolute_difference_as_percent_of_the_mean_size": 36.5, "mean_absolute_difference_in_changes_between_members_as_percent_of_their_mean_size": 32.4}, "r²SCAN-D4 against ωB97M-V": {"on_each_member's_sign": {"agree": 4, "disagree": 1, "too_close_to_tell": 1}, "on_each_pair's_order": {"agree": 11, "disagree": 2, "too_close_to_tell": 2}, "mean_difference": 0.495, "mean_absolute_difference_as_percent_of_the_mean_size": 85.3, "mean_absolute_difference_in_changes_between_members_as_percent_of_their_mean_size": 72.1}, "B2GP-PLYP-D3(BJ) against ωB97M-V": {"on_each_member's_sign": {"agree": 6, "disagree": 0}, "on_each_pair's_order": {"agree": 10, "disagree": 0, "too_close_to_tell": 5}, "mean_difference": -0.045, "mean_absolute_difference_as_percent_of_the_mean_size": 11.2, "mean_absolute_difference_in_changes_between_members_as_percent_of_their_mean_size": 30.4}, "CCSD(T) against ωB97M-V": {"on_each_member's_sign": {"agree": 6, "disagree": 0}, "on_each_pair's_order": {"agree": 12, "disagree": 0, "too_close_to_tell": 3}, "mean_difference": -0.01, "mean_absolute_difference_as_percent_of_the_mean_size": 6.9, "mean_absolute_difference_in_changes_between_members_as_percent_of_their_mean_size": 19.6}}}]}